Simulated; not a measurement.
{"formula": "Mg2TiO4", "space_group": "P4_122", "property": "point defect", "of": {"defect": "O vacancy", "site": ["O", "8d", 0.0266, 0.2627, 0.7523]}, "method": {"name": "DD-RSH-CAM supercell at one k-point, with the atoms held where r²SCAN left them after a search in PBEsol, and corrected for its size", "program": "Our DFT code for the hybrid's energies, with VASP 6.6.1 for the search and the defect's orbitals, our DFT code for the band gap and the permittivities, and pydefect 0.10.1 for the correction", "known_error": "Seven anion vacancies' levels were 0.2 eV from measured ones on average. Those checks against measurement, and any on this hybrid's levels in the notes, took its energies from VASP, and weren't repeated with our DFT code's, which are used here."}, "notes": ["Only the nearest neighbours are listed, so longer bonds may be left out.", "The remaining notes are on the crystal's structure and ground state.", "In a wide-gap oxide of Ti, V, Nb, Ta, Mo or W, the gap in r²SCAN is typically 0 to 15% below the measured edge of absorption, by our tests."], "caution": "Some of these results are doubtful; see the notes after them.", "structure": {"cell": {"a": 5.978, "c": 8.396}, "sites": [["Mg", "4a", 0, 0.2485, 0], ["Mg", "4c", 0.2521, 0.2521, 0.375], ["Ti", "4b", 0.5, 0.2365, 0], ["O", "8d", 0.0266, 0.2627, 0.7523], ["O", "8d", 0.2607, 0.4831, 0.9834]], "relaxed_in": "r²SCAN", "starting_structure": "a calculated one from the Materials Cloud three-dimensional crystals database, as copied in the data set Massive Atomic Diversity"}, "values": {"host_band_gap_eV": 7.11, "stable_charges": [2, 1, 0], "further_charges_may_be_stable": true, "transition_levels": [{"charges": "+2/+1", "above_valence_band_eV": 4.92, "below_conduction_band_eV": 2.19}, {"charges": "+1/0", "above_valence_band_eV": 5.25, "below_conduction_band_eV": 1.86}]}, "ground_state": {"method": "r²SCAN", "program": "our DFT code", "energy_above_hull_meV_per_atom": 5, "magnetic_order": "none"}, "notes_on_the_results": {"notes": ["Charges from +2 to 0 were calculated, in a supercell of 112 atoms whose images lie 11.9 Å apart. There, at one mean-value k-point, away from Γ, VASP relaxed eight defect structures with PBEsol, and then, with r²SCAN, the best at each charge that the defect held. A relaxation stops, often at its first step in the second functional, once it is predicted to gain under 4 meV more in the first or 8 meV in the second, and that gain is counted. One that runs out of steps may have up to 50 meV left. The size correction (after Kumagai and Oba) uses a static permittivity of 13.0 to 18.7 by axis. Of two sites it is on the one that is lowest at a charge of +2, by 0.03 eV in PBEsol. Its other charges were started only there, and on another site its levels may differ.", "VASP then ran DD-RSH-CAM on three of the defect's structures and on the perfect cell, with the atoms held. Those are the states that were stable in r²SCAN or might become so, and the hybrid hasn't tested any other charge. The valence-band top is the perfect cell's highest level, moved by r²SCAN's step from its k-point to the true top, and the gap of 7.1 eV is DD-RSH-CAM's by our DFT code. DD-RSH-CAM's share of exact exchange falls from 100% at short range to 26% at long range, which is the inverse of the crystal's electronic permittivity, and is half way between at 0.3 Å. Where a band edge is made of d levels whose shell isn't full, DD-RSH-CAM's gap can be far too wide: by 1 to 3 eV in the monoxides from MnO to NiO (Liu et al., 2020, J. Phys.: Condens. Matter 32, 015502). In our tests it is 0.7 eV too wide in TiO₂, whose shell is empty, and in LiCoO₂, whose cobalt has no moment, it is 6.5 eV where HSE06 gives 4.2. Our DFT code then ran each of VASP's DD-RSH-CAM supercells again, with its own PAW files, starting from VASP's spins, and sought no other spin. The hybrid's energies and forces, the potentials for its size corrections and the perfect cell's levels are all our DFT code's. VASP's runs give only the shapes and heights of the defect's orbitals, which decide whether a state counts, and the atoms' shares of the spin.", "As the Fermi level rises through the gap, the defect's charge goes from +2 to +1, then 0. (+2/+1) lies 4.92 eV above the valence-band top and 2.19 eV below the conduction-band bottom. (+1/0) lies 5.25 eV above the valence-band top and 1.86 eV below the conduction-band bottom. No negative state was found to be stable in the gap.", "Counting from the valence-band top, the study from r²SCAN's energies, in HSE06's gap of 5.2 eV, has (+2/+1) at 3.70 eV; (+1/0) at 4.06 eV. That puts (+2/+1) 1.53 eV and (+1/0) 1.17 eV below HSE06's conduction-band bottom.", "At a charge of +2, one Mg atom nearby moves 1.0 Å away from the site, and then has 3 O at 1.93 Å. At a charge of +1, with one unpaired electron and 42% of the atoms' spin on one Ti, its nearest Ti (at first 1.89 Å away) moves about 0.2 Å outwards, and its 3 nearest Mg (at first 1.98 to 2.09 Å away) move about 0.1 Å outwards. At a charge of 0, its nearest Ti (at first 1.89 Å away) moves about 0.05 Å outwards, and its 3 nearest Mg (at first 1.98 to 2.09 Å away) move by under 0.05 Å on average.", "At a charge of +1, DD-RSH-CAM leaves a force of 0.9 eV/Å, net of any in the perfect cell, on an atom, so that state might gain up to some tenths of an eV by relaxing.", "No run was made at a negative charge, since the search stops where PBEsol shows no level of the defect's own for more electrons, so such a state isn't ruled out."]}, "run_times": {"this_property": ["Our DFT code, r²SCAN DFPT permittivity and Born charges with their ground state (28 atoms, 36 k-points, further k-points of its own for the field's response): 17 s on 16 vCPUs (Intel Xeon).", "Our DFT code, RPA@r²SCAN dielectric matrix at one q-point with its ground state (28 atoms, 2 k-points, 1,252 empty bands, 150 eV screening cutoff): 34 s on 16 vCPUs (AMD EPYC).", "Our DFT code, DD-RSH-CAM single point (28 atoms, 32 k-points): 76 s on 16 vCPUs (AMD EPYC).", "Our DFT code, r²SCAN single point (28 atoms, 36 k-points): 13 s on 4 vCPUs (AMD EPYC).", "Our DFT code, HSE06 single point (28 atoms, 32 k-points): 52 s on 16 vCPUs (AMD EPYC).", "Our DFT code, r²SCAN single point with band energies (28 atoms, 64 k-points, bands at 4 k-points): 22 s on 4 vCPUs (AMD EPYC).", "Our DFT code, r²SCAN DFPT Γ-point phonons, permittivity and Born charges with their ground state (28 atoms, 36 k-points, further k-points of its own for the field's response): 76 s on 16 vCPUs (AMD EPYC).", "pydefect, finite-size charge corrections, 11 runs: 2 to 4 s each on 4 vCPUs, summing to 28 s.", "Our DFT code, DD-RSH-CAM single point of a supercell, 4 runs (1 k-point): from 6.9 min (111 atoms) to 16 min (111 atoms, spin-polarised) on 4 vCPUs (Intel Xeon), summing to 45 min.", "Its runs, timed or not, include those on the perfect crystal, and the semilocal search for the defect's structures."]}}